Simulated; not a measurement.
{"formula": "Sc2GeSe4", "space_group": "Fd-3m", "property": "point defect", "of": {"defect": "Ge on Sc's site"}, "method": {"name": "r²SCAN+rVV10 supercell at one k-point, searched from several starting structures in PBEsol, corrected for its size, and set against HSE06's band edges", "program": "VASP 6.6.1, with our DFT code for the band edges and the permittivity, and pydefect 0.10.1 for the correction"}, "notes": ["Charges from +1 to −1 were calculated, in a supercell of 56 atoms whose images lie 11.3 Å apart. There, at one mean-value k-point, away from Γ, VASP relaxed ten defect structures with PBEsol, and then, with r²SCAN+rVV10, the best at each charge that the defect held. A relaxation stops, often at its first step in the second functional, once it is predicted to gain under 4 meV more in the first or 8 meV in the second, and that gain is counted. One that runs out of steps may have up to 50 meV left. The size correction (after Kumagai and Oba) uses a static permittivity of 21.", "Only the nearest neighbours are listed, so longer bonds may be left out."], "caution": "Some of these results are doubtful; see the notes after them.", "values": {"host_band_gap_eV": 1.25, "stable_charges": null, "transition_levels": [{"charges": "0/-1", "above_valence_band_eV": null, "below_conduction_band_eV": null}], "formation_energy_with_fermi_level_at_valence_band_top_eV": {"0": null, "-1": 0.41}, "formation_energy_with_fermi_level_in_mid_gap_eV": null, "growth_for_these_energies": {"favours_the_defect": "most", "chemical_potentials_from_elements_at_0_K_eV": {"Ge": -0.07, "Sc": -4.31}, "in_equilibrium_with": ["the phases into which the crystal would decompose, in its place", "solid GeSe from Alexandria", "solid Sc₂Se₃ from the Materials Project", "solid GeSe₂ from the Materials Project"]}, "opposite_growth": {"chemical_potentials_from_elements_at_0_K_eV": {"Ge": 0.0, "Sc": -4.21}, "in_equilibrium_with": ["the phases into which the crystal would decompose, in its place", "elemental Ge", "solid GeSe from Alexandria", "solid Sc₂Se₃ from the Materials Project"], "adds_to_formation_energy_eV": 0.03}}, "structure": {"origin_choice": 2, "cell": {"a": 11.253}, "sites": [["Sc", "16c", 0, 0, 0], ["Ge", "8b", 0.375, 0.375, 0.375], ["Se", "32e", 0.2402, 0.2402, 0.2402]], "relaxed_in": "r²SCAN+rVV10", "starting_structure": "a calculated one from the Open Quantum Materials Database"}, "ground_state": {"method": "r²SCAN+rVV10", "program": "our DFT code", "energy_above_hull_meV_per_atom": 88, "magnetic_order": "none"}, "notes_on_the_results": {"notes": ["Aligned by the mean electrostatic potential, HSE06's valence-band top lies 0.05 eV below r²SCAN+rVV10's, and its conduction-band bottom 0.38 eV above r²SCAN+rVV10's, whose gap is 0.82 eV with the supercell's settings. Unless it is said below, a deep level stays put while those edges move, so its depth changes by that edge's shift.", "At a charge of −1, it has 6 Se at 2.74 to 2.78 Å, where Sc had 6 Se at 2.71 Å.", "These energies put the crystal 88 meV per atom above its competing phases of other formulas, so it is taken as level with them, which narrows the chemical potentials' range or fixes them.", "By a count of its electrons it could be a donor, but no run at a positive charge gave a state that is counted. r²SCAN's valence band lies above HSE06's, and may cover a donor level. So any level near that band may be wrong, and a positive charge may be stable. The hole at a charge of 0 may then be deep, so that charge's energy and levels aren't settled. That charge may be the lowest in mid-gap, so the energy there isn't settled.", "These numbers aren't settled, and are only for information. The charges that came out stable are 0 and −1. With the Fermi level at the valence-band top, the formation energy came out at 0.39 eV at a charge of 0. Counted from the valence-band top, the runs put the level (0/−1) at 0.01 eV. In mid-gap the formation energy came out at −0.22 eV.", "With the Fermi level less than 0.84 eV below the conduction-band bottom its energy is below zero, so it would form until it had pushed the Fermi level back. No growth is in equilibrium with so unstable a crystal. Its own atoms' chemical potentials are on average 0.09 eV higher than those that are used, and one element's may be many times that, which would shift the formation energies, but not the levels.", "The remaining notes are on the crystal's structure and ground state.", "Another structure of this formula, one built by analogy in space group Pnma, lies 16 meV per atom below the crystal.", "At its size, the gap in r²SCAN+rVV10 is typically 20 to 40% too narrow, by our tests, and can be under half the real one."], "on_the_method": {"known_error": "This sort of defect wasn't checked systematically, but donors' levels deeper than 0.1 eV were 0.4 eV from measured ones on average, and anion vacancies' 0.6 eV; formation energies were 0.5 eV off for Schottky and Frenkel pairs, nearly all in halides, and a like calculation of neutral oxygen vacancies was 0.8 eV off."}}, "run_times": {"this_property": ["Our DFT code, r²SCAN single point, 2 runs (14 atoms): 8 s (3×3×3 k-mesh) and 10 s (5×5×5 k-mesh) on 4 vCPUs (AMD EPYC).", "Our DFT code, r²SCAN single point with band energies, 3 runs (14 atoms, 4×4×4 k-mesh): from 12 s (bands at 15 k-points) to 16 s (bands at 33 k-points) on 4 vCPUs (AMD EPYC), summing to 42 s.", "Our DFT code, HSE06 single point with band energies (14 atoms, 4×4×4 k-mesh, bands at 2 k-points): 1.9 min on 16 vCPUs (AMD EPYC).", "Our DFT code, r²SCAN single point with band energies (14 atoms, 4×4×4 k-mesh, bands at 4 k-points): 9 s on 4 vCPUs (AMD EPYC).", "Our DFT code, r²SCAN DFPT Γ-point phonons, permittivity and Born charges with their ground state (14 atoms, 4×4×4 k-mesh, 6×6×6 k-mesh for the density and further k-points of its own for the field's response): 73 s on 16 vCPUs (AMD EPYC).", "pydefect, finite-size charge corrections, 9 runs: 2 to 3 s each on 4 vCPUs, summing to 20 s.", "Its runs, timed or not, include those on the perfect crystal, and any on an element, but not those behind its hull of competing phases."]}}